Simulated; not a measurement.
{"property": "capture of carriers at a defect's level", "host": "monoclinic HfO₂", "formula": "HfO2", "space_group": "P2_1/c", "defect": "Ca on a site of Hf next to an interstitial H", "symbol": "Ca_Hf–H_i", "level": "(+2/+1)", "series": ["Capture at the levels of Ca_Hf–H_i in monoclinic HfO₂", "Capture at the (+2/+1) level of Ca_Hf in monoclinic HfO₂, alone and with a neighbouring defect", "Capture at the (+2/+1) level of H_i in monoclinic HfO₂, alone and with a neighbouring defect"], "method": "Every value is calculated by DFT, and not measured, in our plane-wave PAW DFT code. Each is under its method's name: the screened hybrid HSE06; DD-r²SCAN, which is r²SCAN with a share of 1/ε∞ = 0.22 of unscreened exact exchange; the middle-range hybrid HISS; or plain r²SCAN, whose gap is too narrow. The cell has 144 sites, on r²SCAN's lattice, with one mean-value k-point and smooth cutoffs centred on 510 eV (HSE06 and HISS) and 540 eV (DD-r²SCAN and r²SCAN). Each charge's start came from a search of many sites, shapes and spins in r²SCAN and HSE06, on an earlier build. HSE06 relaxed those starts. To find two states that a downhill path joins, one charge's structure is then given the other charge and relaxed. Each method relaxed both states at those spins, and followed each along the line through the minima, with closed shells kept unpolarised. Lower electronic states were searched for at both minima's structures, and not at the other points. The points take a looser SCF tolerance than the default, which moved a test's energy by under 0.2 meV. Where the carrier leaves its orbital on the defect, the difference of the two curves is extended as a straight line. Levels have Kumagai and Oba's correction (Phys. Rev. B 89, 195205), and count from that method's own band edges. The ions beyond the cell are added, as a second vibration that a point charge displaces, to the relaxation energies, Huang–Rhys factors, light, barriers and cross-sections. Cross-sections follow Alkauskas, Yan and Van de Walle (Phys. Rev. B 90, 075202), on each method's anharmonic curves. All take HSE06's electron–phonon coupling with the bands within 26 meV of the edge, uncorrected for the cell's charge, and a point charge's Sommerfeld factor at HSE06's harmonic mean mass. That analysis is by our own code. There is no spin–orbit coupling, dispersion term, vibrational entropy or narrowing of the gap by vibrations.", "lab_check": {"result": "This kind missed most of the marks that were set before it was compared with measurements. Only its levels passed. The figures are HSE06's, mostly for Si, Ge and GaN, and no gate oxide or silicon nitride was checked.", "levels": "Passed in HSE06 and DD-r²SCAN, and missed in the other two. 55 of 57 were found, and missed by 0.13 eV on average (10% of the gap), and by up to 0.67. DD-r²SCAN's missed by 0.13, HISS's by 0.18 and r²SCAN's by 0.28. Differences within a host missed by 0.14 eV, which is 90% of their mean size, though those over 0.2 eV had the right sign in 93% of pairs. The only three in oxides (Ga₂O₃ and ZnO) were all about 0.4 eV too shallow (34 to 71% of their depth). HSE06's gaps of GaN and AlN are 8% too narrow, and the other hybrids' 5 to 16% too wide. Oxides' gaps may be further off.", "relaxation_energies": "Missed. 20 were too large by 0.17 eV on average (53% of the measured mean), as an offset and not a factor, and the other hybrids' were larger still. In GaN about 0.07 eV of that comes from how the measured ones are defined. Changes within a host were good to 28%, and those over 0.1 eV had the right sign in 96% of pairs. Ten phonon energies were 37% too low, largely as they leave out the ions beyond the cell.", "light": "Missed. All 16 energies were too low, by 0.45 eV on average (17%; DD-r²SCAN's missed by 12% and HISS's by 11%) and by up to 1.3 in ZnO, though changes over 0.2 eV within a host all had the right sign. Ten widths in GaN were within 11% on average, but their order was unreliable.", "cross_sections": "Missed badly. 30 of 44 got a value. The 16 that release under three times their relaxation energy were off by a median factor of 10, and by up to 10⁵. The other 14 were off by a median factor of about 6,000, and by up to 10¹⁰ or more, nearly all too low, as were all 7 at attractive centres.", "barriers": "Missed. The cross-sections' own had a value for only 11, which missed by 0.02 eV on average, or as much as their size. Of the 16 classical barriers on the curves, 8 were under 0.1 eV, and the rest were 0.12 to 2.3 eV. So a high barrier or a small cross-section here doesn't show that the real capture is slow."}, "known_error": "A random sample, of 69 levels of 25 defects, was repeated in HSE06 in a cell about twice as large, at one k-point. In gaps over 2 eV the levels moved by 0.3% of the gap on average, the relaxation energies by 1.5% of their mean and the barriers by 5% of theirs. In narrower gaps those were 1.3%, 7% and 27%, the last mostly in a few cases. Cross-sections typically moved under twofold, but at worst by over 10⁵ (in Ge). By the later, fuller set of those repeats, about one in nine distances between the minima, and one in seven Huang–Rhys factors, moved by 10% or more. Searching 26 crossings in all coordinates changed their barriers by about 20% of their mean, and lowered 5 by over 0.1 eV. In a small cell, VASP's HSE06 repeated 172 sums of the two relaxation energies to 0.3% of their mean in the wider gaps, and to 0.5% in the narrower. In one more it ended in another electronic state, and was 55% higher. A barrier that rests on an extended curve is rough. Searching 61 defects again, with three times the random moves, found a lower state at 7 of their 183 stable charges (4%).", "definitions": "Q is the mass-weighted distance along the straight line from the higher charge's minimum (x = 0) to the lower's (x = 1). A charge's relaxation energy is its energy at the other's structure above its own minimum. Its phonon energy is from the cell's curvature along Q about that minimum, and its Huang–Rhys factor counts the phonons in its relaxation. A barrier on the curves is the least classical energy at which the two states meet, with the carrier at its band's edge. Tunnelling or a crossing off the line can make a real activation energy far lower, and a repulsive centre's field adds to it. Marcus's is (released − λ)²/4λ, for the mean relaxation energy λ, where the two are within twofold. A capture is inverted if it releases more than the final charge's relaxation energy. Light's energies are vertical ones, between the level and that band's edge. They're given where they lie in the gap and both charges keep the carrier on the defect, and don't show that it glows. A width is at half height, for a Gaussian. It takes one vibration along the line for all those in the cell, and so is narrower than they would give wherever soft and stiff ones both take part. A cross-section is for direct capture by many phonons alone, into one final structure, and is the coefficient over √(3kT/m), with the density-of-states mass. It leaves out capture through excited or hydrogen-like states, other vibrations, Auger capture and light, so a real one can be far larger. The carrier is taken to be in its band, though many oxides trap holes by themselves. A host's atom between the sites, with an empty site beside it, has sometimes just swung aside by about 1 Å, with its bonds whole. A small v is a vacancy.", "notes_with_values_in_HSE06_unless_they_name_another_method": ["In this host HSE06 traps a hole with no defect, about 0.11 eV from its band's edge. So a defect binds one only by as much as its level is deeper than that.", "Some of these results are doubtful; see the notes after them."], "band_gap_eV": {"HSE06": 5.72, "DD-r²SCAN": 6.58, "HISS": 6.58, "r²SCAN": 4.59}, "level_above_valence_band_eV": {"HSE06": 0.26, "DD-r²SCAN": 0.74, "HISS": 0.77, "r²SCAN": -0.12}, "distance_between_the_minima_u½Å": {"HSE06": 3.28, "DD-r²SCAN": 3.46, "HISS": 3.6, "r²SCAN": 2.81}, "longest_move_of_an_atom_Å": {"HSE06": 0.14, "DD-r²SCAN": 0.15, "HISS": 0.15, "r²SCAN": 0.25}, "part_of_each_relaxation_energy_from_ions_beyond_the_cell_eV": 0.28, "states": [{"charge": 2, "net_spin_μB": 1, "structure_in_HSE06": "One Ca lies on a 7-fold site of Hf, with 7 O at 2.23 to 2.35 Å and 1 H at 2.41 Å. One H lies between the sites, with 1 O at 0.96 Å. Those two atoms are 2.41 Å apart. Of the host's other atoms, these have drawn together: O–O from 2.79 to 1.45 Å. Of the host's other atoms, these have drawn apart: Hf–O from 2.14 to 3.13 Å.", "relaxation_is_a_rough_one_from_an_extended_curve_in": "HSE06, DD-r²SCAN, HISS and r²SCAN", "relaxation_energy_eV": {"HSE06": 1.03, "DD-r²SCAN": 1.23, "HISS": 1.35, "r²SCAN": 0.84}, "phonon_energy_meV": {"HSE06": 25, "DD-r²SCAN": 26, "HISS": 27, "r²SCAN": 22}, "Huang_Rhys_factor": {"HSE06": 33.0, "DD-r²SCAN": 40.0, "HISS": 43.0, "r²SCAN": 28.0}}, {"charge": 1, "net_spin_μB": 0, "structure_in_HSE06": "One Ca lies on a 7-fold site of Hf, with 7 O at 2.18 to 2.33 Å and 1 H at 2.43 Å. One H lies between the sites, with 1 O at 0.96 Å. Those two atoms are 2.43 Å apart. Of the host's other atoms, these have drawn together: O–O from 2.79 to 1.45 Å. Of the host's other atoms, these have drawn apart: Hf–O from 2.14 to 3.16 Å.", "relaxation_energy_eV": {"HSE06": 1.28, "DD-r²SCAN": 1.38, "HISS": 1.48, "r²SCAN": 0.99}, "phonon_energy_meV": {"HSE06": 29, "DD-r²SCAN": 29, "HISS": 29, "r²SCAN": 27}, "Huang_Rhys_factor": {"HSE06": 38.0, "DD-r²SCAN": 42.0, "HISS": 45.0, "r²SCAN": 29.0}}], "electron_capture": {"reaction": "Ca_Hf–H_i(+2) + e⁻ → Ca_Hf–H_i(+1)", "centre": "attractive", "energy_released_eV": {"HSE06": 5.46, "DD-r²SCAN": 5.84, "HISS": 5.81, "r²SCAN": 4.7}, "barrier_rests_on_an_extended_curve_in": "r²SCAN", "barrier_on_the_curves_eV": {"HSE06": "over 2.5", "DD-r²SCAN": "over 2.5", "HISS": "over 2.5", "r²SCAN": "over 2.5"}, "Marcus's_barrier_eV": {"HSE06": "over 2.5", "DD-r²SCAN": "over 2.5", "HISS": "over 2.5", "r²SCAN": "over 2.5"}, "emitted_light_eV": {"HSE06": 4.18, "DD-r²SCAN": 4.46, "HISS": 4.33, "r²SCAN": 3.72}, "its_width_at_0_K_eV": {"HSE06": 0.54, "DD-r²SCAN": 0.55, "HISS": 0.56, "r²SCAN": 0.51}, "doubts_on_the_cross_section": "In HSE06 the capture releases over three times its relaxation energy, where one vibration gives far too little, and other routes usually take over. An attractive centre often captures much faster through its hydrogen-like states.", "direct_multiphonon_cross_section_at_300_K_cm²": {"HSE06": "under 1e-24", "DD-r²SCAN": "under 1e-24", "HISS": "under 1e-24", "r²SCAN": "under 1e-24"}, "in_HSE06": {"coupling_eV_per_u½Å": 0.014, "coupling_taken_at": "Ca_Hf–H_i(+2)", "Sommerfeld_factor_at_300_K": 21.0}}, "hole_capture": {"reaction": "Ca_Hf–H_i(+1) + h⁺ → Ca_Hf–H_i(+2)", "centre": "repulsive", "energy_released_eV": {"HSE06": 0.26, "DD-r²SCAN": 0.74, "HISS": 0.77, "r²SCAN": -0.12}, "barrier_rests_on_an_extended_curve_in": "HSE06, DD-r²SCAN, HISS and r²SCAN", "barrier_on_the_curves_eV": {"DD-r²SCAN": 0.05, "HISS": 0.07}, "Marcus's_barrier_eV": {"HSE06": 0.17, "DD-r²SCAN": 0.06, "HISS": 0.07, "r²SCAN": 0.29}, "absorbed_light_that_frees_the_carrier_eV": {"HSE06": 1.54, "DD-r²SCAN": 2.12, "HISS": 2.25, "r²SCAN": 0.87}, "direct_multiphonon_cross_section_at_300_K_cm²": {"HSE06": 5.4e-19, "DD-r²SCAN": 3.3e-17, "HISS": 1.9e-17, "r²SCAN": 2.1e-21}, "its_range_among_the_hybrids_in_decades": 1.8, "in_HSE06": {"coupling_eV_per_u½Å": 0.064, "coupling_taken_at": "Ca_Hf–H_i(+2)", "Sommerfeld_factor_at_300_K": 0.0014, "coefficient_at_300_K_cm³_per_s": 3.6e-12, "cross_section_cm²": {"150 K": 3.6e-21, "450 K": 5.3e-18}, "its_activation_energy_near_300_K_eV": 0.16}}, "agreement_between_methods": {"the_level_lies": {"in the gap's lower half": "HSE06, DD-r²SCAN and HISS", "outside the gap": "r²SCAN"}, "the_lower_barrier_on_the_curves_is": {"the hole's": "HSE06, DD-r²SCAN, HISS and r²SCAN"}, "the_electron's_capture_is": {"inverted": "HSE06, DD-r²SCAN, HISS and r²SCAN"}, "the_hole's_capture_is": {"not inverted": "HSE06, DD-r²SCAN, HISS and r²SCAN"}, "range_of_λ_among_the_hybrids_as_percent_of_its_mean": 20}, "atoms_in_HSE06": {"orbital_that_takes_the_carrier": "By Löwdin's projections at x = 0.5 and one k-point, which can make like atoms differ, it has 56% on O12 (mostly p), 7% on O15 (mostly p) and 6% on O14 (mostly p), and 19% on the half of the atoms that is furthest from the defect.", "bonds_and_near_distances_that_change_most_Å_from_+2_to_+1": ["Hf4–O12 2.191 → 2.054", "Hf3–O12 2.296 → 2.160", "Hf4–O13 2.156 → 2.289", "O12–Hf5 2.134 → 2.020", "O16–Hf5 2.153 → 2.236", "Hf5–O17 2.088 → 2.167"], "columns": "atom | place at x = 0, in Å from the defect's middle | move to x = 1, in Å | moments at x = 0 and 1, in μB | Bader charges likewise", "nearest_atoms": ["Ca1 | -1.20 0.00 0.14 | 0.01 0.02 0.02 | 0.00 0.00 | 1.58 1.58", "H1 | 1.20 0.00 -0.14 | 0.02 -0.01 -0.02 | 0.00 0.00 | 0.58 0.58", "O1 | 0.93 -0.79 0.34 | 0.01 0.00 -0.01 | 0.00 0.00 | -1.32 -1.31", "O2 | 0.18 1.74 0.41 | -0.01 0.02 0.04 | 0.00 0.00 | -0.75 -0.75", "O3 | -1.87 -1.46 -1.40 | 0.11 0.02 0.05 | 0.05 0.00 | -1.37 -1.40", "O4 | -2.21 -1.51 1.44 | 0.00 0.01 0.00 | 0.00 0.00 | -1.40 -1.40", "O5 | -2.64 1.35 1.28 | -0.01 0.01 0.01 | 0.00 0.00 | -1.41 -1.41", "O6 | -2.04 1.29 -1.53 | -0.03 -0.02 0.01 | 0.00 0.00 | -1.40 -1.41", "O7 | 2.65 1.27 1.18 | 0.00 0.00 0.00 | 0.00 0.00 | -1.39 -1.40", "O8 | 0.05 1.18 1.74 | 0.00 -0.01 0.02 | 0.00 0.00 | -0.76 -0.77", "O9 | 2.93 1.19 -1.40 | 0.00 -0.01 0.00 | 0.00 0.00 | -1.42 -1.42", "Hf1 | 1.60 -0.28 2.38 | 0.01 -0.01 0.00 | 0.00 0.00 | 2.76 2.75", "Hf2 | 1.97 -2.54 -0.31 | 0.01 0.00 -0.01 | 0.00 0.00 | 2.79 2.78", "O10 | 1.17 -1.79 -2.15 | 0.02 -0.02 -0.01 | 0.00 0.00 | -1.36 -1.36", "Hf3 | -3.26 -2.51 -0.19 | 0.00 0.05 -0.07 | 0.00 0.00 | 2.77 2.77", "O11 | -4.40 -0.94 0.44 | 0.00 0.01 0.03 | 0.03 0.00 | -1.34 -1.36", "Hf4 | -2.70 -0.19 -2.91 | -0.08 -0.10 0.05 | 0.00 0.00 | 2.78 2.77", "O12 | -4.13 -1.66 -2.14 | 0.08 -0.07 0.00 | 0.75 0.00 | -0.85 -1.35", "O13 | -1.69 1.28 -4.12 | -0.01 0.00 0.00 | 0.00 0.00 | -1.40 -1.40", "O14 | -4.49 0.79 -3.12 | 0.00 0.04 -0.03 | 0.04 0.00 | -1.34 -1.36", "Hf5 | -5.82 -2.93 -2.45 | 0.12 0.07 0.02 | 0.01 0.00 | 2.76 2.77", "O15 | -4.47 -4.25 -3.16 | -0.03 -0.09 0.01 | 0.04 0.00 | -1.34 -1.36", "O16 | -6.84 -3.90 -4.08 | 0.02 0.02 0.00 | 0.00 0.00 | -1.40 -1.41", "O17 | -7.29 -4.02 -1.45 | 0.03 0.02 0.00 | 0.00 0.00 | -1.40 -1.41"]}, "curves_in_HSE06": {"columns": "x | Q in u½Å | the cell's energy in eV above its own minimum, of Ca_Hf–H_i(+2) | of Ca_Hf–H_i(+1). Brackets mark a point that the curve leaves out, as one charge's electrons are changing their state there or before it, and a dash one that wasn't obtained.", "points": ["-1.72 | -5.63 | 2.604 | 6.749", "-1.27 | -4.16 | 1.403 | 4.789", "-0.84 | -2.75 | 0.606 | 3.212", "-0.43 | -1.41 | 0.156 | 1.981", "0.00 | 0.00 | 0.000 | 0.993", "0.25 | 0.82 | 0.049 | 0.567", "0.50 | 1.64 | 0.181 | 0.256", "0.75 | 2.46 | (0.335) | 0.065", "1.00 | 3.28 | (0.406) | 0.000", "1.37 | 4.49 | (0.575) | 0.147", "1.74 | 5.71 | (1.026) | 0.611", "2.11 | 6.92 | (1.806) | 1.412", "2.49 | 8.15 | – | 2.614"]}, "host_crystal": {"primitive_cell_Å": ["5.1136 0.0000 -0.0068", "0.0000 5.1816 0.0000", "-0.8647 0.0000 5.2237"], "supercell_matrix": [[-1, 2, -1], [1, 2, 1], [2, -1, -1]], "nearest_image_Å": 12.4, "means_over_directions_in_r²SCAN": {"optical_permittivity": 4.55, "static_permittivity": 17.6, "mean_longitudinal_optical_phonon_meV": 83}, "masses_of_one_band_and_valley_in_HSE06": {"electron": {"density_of_states": 1.6, "harmonic_mean": 1.3}, "hole": {"density_of_states": 3.1, "harmonic_mean": 2.7}}}, "notes_on_the_results": {"notes_with_values_in_HSE06_unless_they_name_another_method": ["The search for starts, in HSE06 or r²SCAN, met a state a little under its own lowest Ca_Hf–H_i(+2), at this charge or another, in which the host had rearranged further or another defect had formed. That state wasn't taken as a start.", "In r²SCAN the level lies outside the gap, so one of the two charges would give up its carrier to a band.", "With no defect, this host traps two holes in HSE06 as an O–O bond, and this level is little deeper than that, if at all. "]}, "run_times": ["HSE06 relaxation and search for lower electronic states in our DFT code, 3 runs (145 atoms): 31 to 54 s each on one H100.", "HSE06 in our DFT code: both charges' relaxations, the points of both curves, and the searches for lower electronic states (145 atoms): 265 s on one H100.", "HSE06 relaxation of the perfect supercell, and band edges in the primitive cell, in our DFT code (144 atoms): 19 s on one H200.", "HSE06 electron–phonon couplings with the band edges in our DFT code (145 atoms): 135 s on one H100.", "DD-r²SCAN in our DFT code: both charges' relaxations, the points of both curves, and the searches for lower electronic states (145 atoms): 307 s on one H100.", "DD-r²SCAN relaxation of the perfect supercell, and band edges in the primitive cell, in our DFT code (144 atoms): 17 s on one H200.", "HISS in our DFT code: both charges' relaxations, the points of both curves, and the searches for lower electronic states (145 atoms): 332 s on one H100.", "HISS relaxation of the perfect supercell, and band edges in the primitive cell, in our DFT code (144 atoms): 49 s on one H200.", "r²SCAN in our DFT code: both charges' relaxations, the points of both curves, and the searches for lower electronic states (145 atoms): 1,553 s on 32 vCPUs (AMD EPYC 9755).", "r²SCAN relaxation of the perfect supercell, and band edges in the primitive cell, in our DFT code (144 atoms): 20 s on 32 vCPUs (AMD EPYC)."]}